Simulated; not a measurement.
{"formula": "AgSeO3", "space_group": "C2/m", "property": "one free layer's structure and bands, and the energy to peel it off the crystal", "method": {"name": "r²SCAN+rVV10, with HSE06 for the gap that is marked so", "program": "dft", "known_error": "Layers with moments or a Hubbard U are all but untested against measurement, and in our tests of r²SCAN+rVV10 on others its exfoliation energies lay within the wide scatter of measurements for three crystals and 35% under the one measurement for a fourth, the gaps of 11 monolayers were on average a fifth narrower than tunnelling spectra give on a substrate (which itself narrows them), and the ionisation energies of three dichalcogenides were within 0.15 eV of the usual values on a substrate, so that with the narrow gaps their affinities came out 0.4 to 0.6 eV too large, while wide-gap BN's ionisation energy was 1.5 eV too small. Those tests were all without HSE06."}, "notes": ["The gap is called direct or indirect in the zone of the layer's magnetic cell.", "X lies along the layer's a, and Y along its b.", "The layer's values leave out spin–orbit coupling.", "The free layer keeps the order of spins that it has within the crystal, and no other was tried.", "The shortest contact between the crystal's layers is O–O.", "The layer was relaxed with about 14 Å of vacuum between its images, keeping its symmetry, and wasn't tested for distortions or unstable vibrations. Its cell is converged to about 0.3% by its stress, with any steps made between relaxations in fixed cells.", "The space group and the ground state are the bulk crystal's, as are the sizes of the errors in the later notes, though their warnings about the method hold for the layer too.", "The remaining notes are on the crystal's structure and ground state.", "Without a U, the gap in r²SCAN+rVV10 of a compound with moments on an open d shell can be several times too narrow.", "r²SCAN+rVV10 can choose the wrong magnetic order, or give one to a crystal that really has none."], "caution": "Some of these results are doubtful; see the notes after them.", "structure": {"free_layer": {"layer_group_in_its_standard_setting": "c2/m11", "cell": {"a": 6.086, "b": 7.759, "gamma": 90.0}, "columns": ["element", "x", "y", "height_Å", "moment_within_its_sphere_μB"], "atoms": [["Ag", 0.25, 0.25, 0.0, 0.37], ["Ag", 0.25, 0.75, 0.0, 0.37], ["Ag", 0.75, 0.25, 0.0, -0.37], ["Ag", 0.75, 0.75, 0.0, -0.37], ["Se", 0.4733, 0.0, -2.258, -0.01], ["Se", 0.9733, 0.5, -2.258, 0.01], ["Se", 0.0267, 0.5, 2.258, -0.01], ["Se", 0.5267, 0.0, 2.258, 0.01], ["O", 0.1238, 0.3247, -1.893, 0.08], ["O", 0.1238, 0.6753, -1.893, 0.08], ["O", 0.6238, 0.1753, -1.893, -0.08], ["O", 0.6238, 0.8247, -1.893, -0.08], ["O", 0.2847, 0.0, -0.932, 0.15], ["O", 0.7846, 0.5, -0.932, -0.15], ["O", 0.2153, 0.5, 0.932, 0.15], ["O", 0.7154, 0.0, 0.932, -0.15], ["O", 0.3762, 0.1753, 1.893, 0.08], ["O", 0.3762, 0.8247, 1.893, 0.08], ["O", 0.8762, 0.3247, 1.893, -0.08], ["O", 0.8762, 0.6753, 1.893, -0.08]], "relaxed_in": "r²SCAN+rVV10"}, "bulk_crystal": {"cell": {"a": 6.385, "b": 7.591, "c": 7.249, "beta": 117.92}, "sites": [["Ag", "4e", 0.25, 0.25, 0], ["Se", "4i", 0.1647, 0, 0.3554], ["O", "4i", 0.1286, 0, 0.848], ["O", "8j", 0.2728, 0.1787, 0.2915]], "relaxed_in": "r²SCAN+rVV10", "starting_structure": "a calculated one, made by putting other elements into a structure from the Materials Project or the Crystallography Open Database and relaxing it with the learned potential PET-OMat"}}, "values": {"exfoliation_energy_meV_per_Å2": 20.6, "exfoliation_energy_meV_per_atom": 50, "layer_band_gap_eV": 0.5, "layer_gap_is_direct": true, "layer_valence_top_at": "X", "layer_conduction_bottom_at": "X", "layer_band_gap_hse06_eV": 1.59, "layer_ionisation_energy_eV": 5.92, "layer_electron_affinity_eV": 5.41, "layer_magnetic_order": "antiferromagnetic", "layer_thickness_between_outermost_nuclei_Å": 4.52, "layer_strain_when_freed_percent": {"least": -4.7, "greatest": 2.2}, "layer_spacing_in_the_crystal_Å": 6.4, "shortest_contact_between_layers_Å": 3.06}, "ground_state": {"method": "r²SCAN+rVV10", "program": "dft", "energy_above_hull_meV_per_atom": 56, "magnetic_order": "antiferromagnetic"}, "notes_on_the_results": {"notes": ["Where the edges lie is less sure than the gap, since other valleys may come close.", "In HSE06, by the DFT code, at the same positions and without spin–orbit coupling, the layer's gap is 1.59 eV. The crystal's gap in HSE06 is 1.61 eV.", "The cell given is the layer's magnetic one, with 2 times the area of its chemical cell.", "The remaining notes are on the crystal's structure and ground state.", "Another structure of this formula, one built by analogy in space group Pnma, lies 36 meV per atom below the crystal."]}, "run_times": {"this_property": ["r²SCAN+rVV10 single point, 5 runs (20 atoms, spin-polarised): from 12 s (20 k-points, cell with vacuum) to 18 s (120 k-points) on 16 vCPUs (AMD EPYC), summing to 77 s.", "r²SCAN+rVV10 relaxation in a fixed cell, 6 runs (20 atoms, 20 k-points, spin-polarised, cell with vacuum): from 17 s to 26 s (both of those: 5 steps) on 16 vCPUs (AMD EPYC), summing to 2.0 min.", "r²SCAN+rVV10 single point with band energies, 2 runs (20 atoms, 20 k-points, spin-polarised, cell with vacuum): 22 s (bands at 12 k-points) and 53 s (bands at 59 k-points) on 16 vCPUs (AMD EPYC).", "HSE06 single point with band energies (20 atoms, 12 k-points, bands at 1 k-point, spin-polarised, cell with vacuum): 49 s on 32 vCPUs (AMD EPYC).", "HSE06 single point with band energies (20 atoms, 24 k-points, bands at 4 k-points, spin-polarised): 75 s on 16 vCPUs (AMD EPYC).", "Together these used 2.0 vCPU-hours."]}}